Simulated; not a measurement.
{"formula": "NiCu", "space_group": "Pmmn", "property": "surface energy and work function", "of": {"face": "(0 0 1)", "termination": "Cu, with Ni at 1.29 Å beneath it as cut"}, "method": {"name": "r²SCAN on a slab", "program": "dft", "known_error": "In our r²SCAN tests on four faces of Fe and Ni, work functions were 0.25 to 1.0 eV too low, and Fe's mean surface energy matched measurement; other magnets' are untested."}, "notes": ["The slab was started in the crystal's magnetic order, and no other was tried at the face.", "The surface stress is rough: in our test on one face of a metal, it went from 0.8 to 1.9 N/m with the mesh and the thickness.", "The moments are sizes, for each element's outermost atoms, however deep those lie. Each is within a sphere whose radius is about 0.4 of its atom's shortest bond, so a change in that bond at the face changes the value by that alone.", "The cut breaks 45.8 Cu–Cu (2.49 Å) and 22.9 Ni–Cu (2.55 Å) bonds per nm², for the two new faces together.", "The slab is bare and stoichiometric. A learned potential (PET-OMat) chose its cut and starting positions, from which r²SCAN relaxed it. A reconstruction may have been missed, and no other thickness was tried.", "The remaining notes are on the crystal's structure and ground state.", "r²SCAN can give a metal moments that are too large, or that the real one lacks, and can choose the wrong order."], "caution": "The crystal's structure or ground state is in some doubt; see the notes after the results.", "structure": {"origin_choice": 2, "cell": {"a": 2.492, "b": 3.501, "c": 5.01}, "sites": [["Ni", "2a", 0.25, 0.25, 0.1173], ["Cu", "2a", 0.25, 0.25, 0.6258]], "relaxed_in": "r²SCAN", "starting_structure": "a calculated one from the Alexandria database", "slab": {"atoms": 16, "thickness_A": 20.0, "surface_cell": {"a": 2.49, "b": 3.5, "gamma": 90.0}}}, "values": {"surface_energy_J_per_m2": 1.95, "work_function_eV": 4.45, "tensile_surface_stress_averaged_over_directions_N_per_m": 2.6, "outer_atoms_move_out_from_slab_middle_A": {"Cu": -0.04}, "moment_within_spheres_of_topmost_atoms_μB": {"Ni": 0.63}, "their_moment_within_spheres_in_the_crystal_μB": {"Ni": 0.59}}, "ground_state": {"method": "r²SCAN", "program": "dft", "energy_above_hull_meV_per_atom": 49, "magnetic_order": "antiferromagnetic", "kind_of_order_is_decided_in_this_method": false}, "notes_on_the_results": {"notes": ["The remaining notes are on the crystal's structure and ground state.", "Another structure of this formula, one from the Materials Project in space group R-3m, lies 10 meV per atom below the crystal.", "The magnetic order is undecided, since the lowest states are too close to rank with confidence."]}, "run_times": {"this_property": ["The learned potential PET-OMat, first guess at the structure, which DFT may not use (8 atoms): 10 s on 4 vCPUs (AMD EPYC).", "The learned potential PET-OMat, screening and relaxations of candidate slabs, 3 runs (at most 96 atoms): from 20 s (1 face) to 73 s (12 faces) on 16 vCPUs (Intel Xeon), summing to 2.1 min.", "r²SCAN relaxation in a fixed cell, 3 runs (spin-polarised, cell with vacuum, 4 steps): from 62 s (16 atoms, 165 k-points) to 2.0 min (48 atoms, 45 k-points) on 16 vCPUs (Intel Xeon), summing to 4.5 min.", "r²SCAN single point, 6 runs (spin-polarised): from 25 s (8 atoms, 2,816 k-points) to 4.5 min (48 atoms, 88 k-points, cell with vacuum) on 16 vCPUs, summing to 9.1 min.", "Together these used 4.2 vCPU-hours.", "These runs were for 3 cuts of its faces together."]}}